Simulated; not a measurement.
{"formula": "PdSbO4", "space_group": "Cmmm", "property": "a calculation that gave no result", "of": {"calculation": "magnetocrystalline anisotropy", "settings": {"functional": "r2SCAN", "self-consistent": false}}, "method": {"name": "magnetocrystalline anisotropy, for the crystal as relaxed in r²SCAN", "program": "dft"}, "notes": ["The remaining notes are on the crystal's structure and ground state.", "Without a U, r²SCAN can turn an insulating oxide or halide with moments into a metal.", "r²SCAN can give a metal moments that are too large, or that the real one lacks, and can choose the wrong order."], "structure": {"cell": {"a": 6.501, "b": 6.677, "c": 3.205}, "sites": [["Pd", "2a", 0, 0, 0], ["Sb", "2c", 0.5, 0, 0.5], ["O", "4h", 0.1977, 0, 0.5], ["O", "4i", 0, 0.3104, 0]], "relaxed_in": "r²SCAN", "starting_structure": "a calculated one from the Open Quantum Materials Database"}, "ground_state": {"method": "r²SCAN", "program": "dft", "energy_above_hull_meV_per_atom": 34, "magnetic_order": "antiferromagnetic"}, "notes_on_the_results": {"notes": ["The anisotropy is not settled, since the spins' response to spin–orbit coupling could not be solved.", "The remaining notes are on the crystal's structure and ground state.", "The crystal lies 34 meV per atom above another structure of this formula, one from OQMD in space group I4_1md."]}, "run_times": {"this_calculation": ["r²SCAN single point with force-theorem magnetic anisotropy, stopped by an error (12 atoms, 256 k-points, spin-polarised): 19 s on 16 vCPUs (AMD EPYC)."]}}